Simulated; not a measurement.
{"material": "amorphous As₅₀S₅₀", "family": "infrared chalcogenide glasses", "design": {"base": "S", "second": "As", "second_percent": 50, "third": null, "third_percent": 0, "fourth": null, "fourth_percent": 0}, "nominal_atomic_percent": {"As": 50.0, "S": 50.0}, "method": "One cell of this glass, which learned potentials quenched from the melt and DFT then relaxed. One cell's values scatter about the glass's. The melts were cooled under a load, which was chosen to bring six trial glasses near their measured densities. So fast a quench leaves more disorder than a real glass has, and the composition may really crystallise or unmix. VASP then calculated the cells in r²SCAN+rVV10 at one k-point, without spin. A cell counts as relaxed if no force is over 0.15 eV/Å. A learned potential proposes how the ions follow a strain or a field, and directions in which it slides are pinned. That can leave one cell's modulus a fifth too high. The moduli are Voigt's averages, an upper bound. Neighbours are counted within 0.4 Å of the sum of their covalent radii but not across four-membered rings, and their means are over the atoms. The mean bond length averages each kind of bond's median. The formation energy is from the elements' crystals and molecules, whose runs had their own cutoff and k-meshes, with no correction. The electrons' responses are plain r²SCAN's. The spectrum is of independent electrons on a finer mesh, with the empty bands raised by HSE06's shift. Tauc's line is fitted where α is 100,000 to 400,000 per cm. The index is at 1550 nm, from that spectrum alone. The index leaves out the defects' absorption, below the Tauc gap or under 0.25 eV in r²SCAN. A nearly gapless cell's index can be a fifth from the others'.", "check_against_measurements": {"summary": "Against measurements on chalcogenide films and glasses, this method's mean error, and its root-mean-square error in a change, were: density 3% low and 4% (32 cases, and 1 with no value); Young's modulus 14% low and 20% (32 cases); index 7% high and 11% (18 cases); dielectric constant κ 4% high and 24% (8 cases, and 2 with no value); Tauc gap 22% low and 29% (27 cases). Over amorphous materials of all sorts, they were 1% high and 2% for 50 bond lengths, and 1% high and 13% for 53 coordination numbers. Between like materials the Tauc gap did no better than predicting no change. There were too few cases to judge dielectric constant κ. No formation energy or thermal conductivity was compared.", "properties": {"density": {"bar": "met", "least_change_taken_as_resolved": "10%"}, "Young's modulus": {"bar": "missed, with an error in a change of 20%, against a bar of 13% and 44% for predicting no change", "least_change_taken_as_resolved": "22%"}, "refractive index": {"bar": "missed, with an error in a change of 11%, against a bar of 3.5% and 22% for predicting no change", "least_change_taken_as_resolved": "13%"}, "mean bond length": {"bar": "missed, with an error in a change of 2.7% among films, against a bar of 2% and 22% for predicting no change", "least_change_taken_as_resolved": "4%"}, "mean coordination number": {"bar": "missed, with an error in a change of 13% (15% among films), against a bar of 10% and 69% for predicting no change", "least_change_taken_as_resolved": "17%"}}, "failed": {"Tauc gap, between like materials": "an error in a change of 29%, against a bar of 9% and 24% for predicting no change"}}, "atoms_in_the_cell": {"As": 50, "S": 50}, "density_g_per_cm3": 3.329, "youngs_modulus_gpa": 11.301, "mean_coordination": 2.5, "mean_bond_length_angstrom": 2.326, "formation_energy_ev_per_atom": -0.029, "refractive_index": 2.613, "tauc_gap_ev": 1.673, "bulk_modulus_gpa": 10.896, "shear_modulus_gpa": 4.258, "hse06_gap_between_levels_at_gamma_ev": 1.455, "failures": ["It gave no response to a field. The electrons didn't reach self-consistency."], "structure_from_the_learned_potential": {"cubic_cell_side_angstrom": 13.813, "positions_angstrom": {"As": [[4.523, 9.788, 6.193], [13.43, 8.384, 7.015], [13.012, 0.348, 13.679], [3.626, 6.371, 5.544], [2.919, 7.34, 9.61], [9.73, 0.997, 1.039], [9.675, 3.632, 11.12], [7.302, 1.816, 8.445], [11.327, 8.316, 4.402], [3.205, 11.981, 6.5], [7.61, 0.109, 13.772], [12.199, 5.211, 3.08], [3.834, 8.843, 0.889], [13.457, 3.029, 6.145], [0.535, 7.911, 1.473], [8.719, 10.694, 7.595], [1.547, 13.696, 9.692], [8.262, 0.392, 10.277], [6.641, 8.094, 8.753], [9.296, 3.234, 8.028], [11.523, 1.471, 6.501], [0.316, 1.216, 2.717], [10.935, 6.776, 0.998], [9.933, 10.206, 0.784], [6.731, 2.02, 1.344], [5.05, 11.767, 1.319], [6.761, 12.309, 7.725], [13.033, 7.487, 9.319], [12.137, 4.993, 6.788], [8.175, 5.48, 13.224], [6.552, 2.276, 4.769], [10.359, 2.435, 4.474], [10.495, 4.956, 4.829], [3.301, 2.443, 3.687], [10.122, 12.004, 11.959], [12.63, 2.966, 3.782], [9.778, 11.001, 4.125], [2.835, 13.041, 1.152], [4.877, 0.979, 6.197], [0.187, 9.177, 10.926], [6.748, 5.994, 5.742], [11.043, 10.504, 10.112], [13.48, 12.241, 6.805], [3.072, 3.253, 9.714], [3.672, 0.962, 12.369], [11.592, 5.102, 11.572], [5.408, 5.71, 11.246], [1.91, 2.748, 11.835], [2.732, 5.601, 1.953], [10.41, 7.242, 11.153]], "S": [[2.369, 12.941, 12.747], [0.353, 1.514, 10.809], [1.032, 5.913, 0.479], [8.242, 9.515, 9.468], [8.082, 0.262, 6.999], [12.327, 13.538, 5.271], [8.669, 6.676, 1.263], [5.142, 9.808, 8.38], [4.866, 10.374, 13.366], [11.934, 10.397, 3.615], [3.404, 6.611, 11.753], [2.812, 8.341, 6.367], [6.817, 0.688, 3.17], [0.495, 0.329, 7.745], [10.294, 12.003, 8.566], [11.463, 4.83, 0.004], [11.209, 8.625, 6.658], [7.772, 7.685, 6.846], [3.464, 1.038, 9.264], [13.211, 11.18, 10.164], [5.192, 3.73, 3.7], [11.577, 11.492, 13.612], [8.797, 3.038, 1.352], [5.372, 7.153, 4.328], [12.645, 13.494, 2.021], [3.071, 2.291, 5.924], [10.774, 2.408, 9.504], [8.595, 10.561, 12.809], [4.402, 13.002, 4.85], [6.584, 12.692, 9.929], [8.924, 11.723, 2.194], [1.763, 4.105, 3.417], [11.395, 8.141, 12.961], [4.208, 10.17, 2.697], [8.221, 7.191, 11.753], [11.024, 1.369, 13.05], [0.295, 2.198, 0.701], [3.822, 1.248, 0.828], [5.913, 5.472, 13.469], [7.293, 1.469, 12.011], [5.029, 3.472, 10.838], [2.089, 7.443, 3.119], [1.696, 9.459, 0.325], [1.311, 11.595, 5.33], [0.968, 6.144, 9.555], [9.158, 8.8, 3.976], [5.058, 5.564, 7.186], [8.672, 4.879, 9.455], [13.743, 6.372, 6.0], [2.192, 9.439, 9.934]]}}, "structure_relaxed_by_dft": {"cubic_cell_side_angstrom": 13.87, "positions_angstrom": {"As": [[4.467, 9.726, 6.234], [13.34, 8.438, 6.956], [13.076, 0.372, 13.723], [3.404, 6.329, 5.795], [3.021, 7.576, 9.708], [9.878, 1.127, 1.126], [9.609, 3.867, 10.766], [7.141, 1.893, 8.621], [11.159, 8.245, 4.454], [3.218, 11.934, 6.554], [7.788, 0.17, 0.042], [12.191, 5.113, 3.086], [3.788, 8.851, 0.834], [13.568, 3.082, 6.266], [0.502, 7.933, 1.518], [8.66, 10.774, 7.656], [1.603, 13.743, 9.74], [8.293, 0.573, 10.43], [6.648, 8.076, 8.673], [9.109, 3.204, 7.799], [11.706, 1.439, 6.581], [0.374, 1.19, 2.724], [11.02, 6.73, 0.871], [10.096, 10.238, 0.837], [6.812, 2.002, 1.447], [5.103, 11.729, 1.217], [6.706, 12.406, 8.034], [13.152, 7.57, 9.314], [12.188, 5.005, 6.863], [8.18, 5.455, 13.327], [6.595, 2.123, 4.864], [10.536, 2.347, 4.53], [10.552, 4.843, 4.872], [3.423, 2.446, 3.69], [10.113, 12.023, 12.085], [12.781, 2.939, 3.833], [9.893, 11.072, 4.163], [2.914, 13.083, 1.041], [4.833, 0.895, 6.271], [0.225, 9.268, 10.932], [6.574, 6.001, 5.766], [11.039, 10.578, 10.219], [13.614, 12.327, 6.814], [3.177, 3.266, 9.837], [3.773, 1.042, 12.407], [11.666, 5.053, 11.456], [5.318, 5.914, 11.399], [1.884, 2.759, 11.857], [2.74, 5.582, 1.897], [10.543, 7.225, 11.065]], "S": [[2.563, 12.98, 12.665], [0.36, 1.498, 10.807], [0.96, 5.915, 0.523], [8.281, 9.446, 9.443], [7.985, 0.286, 7.247], [12.528, 13.632, 5.245], [8.753, 6.819, 1.168], [5.152, 9.836, 8.4], [4.856, 10.322, 13.336], [12.003, 10.261, 3.708], [3.36, 6.909, 11.898], [2.682, 8.368, 6.515], [6.845, 0.575, 3.222], [0.749, 0.289, 7.67], [10.283, 12.028, 8.642], [11.34, 4.757, 13.695], [11.079, 8.523, 6.742], [7.582, 7.857, 6.646], [3.557, 0.993, 9.428], [13.202, 11.259, 10.231], [5.36, 3.677, 3.817], [11.695, 11.509, 13.636], [8.832, 3.105, 1.555], [5.048, 7.034, 4.393], [12.763, 13.527, 2.003], [3.077, 2.258, 5.89], [10.724, 2.536, 9.251], [8.67, 10.495, 12.961], [4.471, 12.96, 4.927], [6.8, 12.711, 10.269], [9.165, 11.855, 2.201], [1.864, 4.114, 3.43], [11.487, 8.102, 12.926], [4.234, 10.168, 2.635], [8.368, 6.978, 11.617], [11.086, 1.397, 13.108], [0.391, 2.165, 0.695], [3.946, 1.24, 0.817], [5.933, 5.874, 13.574], [7.35, 1.59, 12.221], [4.891, 3.615, 11.319], [2.164, 7.469, 3.052], [1.623, 9.503, 0.339], [1.365, 11.518, 5.36], [1.106, 6.321, 9.459], [9.074, 8.949, 3.929], [5.005, 5.634, 7.349], [8.786, 5.105, 9.006], [13.709, 6.449, 5.936], [2.209, 9.651, 9.91]]}}, "run_times": ["melt and quench on a learned NEP in LAMMPS, and an anneal on PET-MAD-S 1.6, 6 runs (100 atoms): 1,675 to 1,736 s each on 4 vCPUs (AMD EPYC).", "r²SCAN+rVV10 relaxation in VASP, 6 runs (100 atoms): 308 to 1,098 s each on 16 vCPUs (AMD EPYC, Intel Xeon).", "r²SCAN response to a field in VASP, 3 runs (100 atoms): 1,022 to 1,835 s each on 16 vCPUs (AMD EPYC, Intel Xeon).", "r²SCAN+rVV10 force constants in VASP, 3 runs (100 atoms): 373 to 433 s each on 16 vCPUs (AMD EPYC).", "r²SCAN+rVV10 elastic constants in VASP, 6 runs (100 atoms): 859 to 1,997 s each on 16 vCPUs (AMD EPYC, Intel Xeon).", "HSE06 levels in VASP, 4 runs (100 atoms): 149 to 229 s each on 16 vCPUs (AMD EPYC).", "r²SCAN optical spectrum in VASP, 4 runs (100 atoms): 409 to 986 s each on 16 vCPUs (AMD EPYC, Intel Xeon).", "r²SCAN response to a field in VASP, with no result: 3,885 s on 16 vCPUs (Intel Xeon)."]}